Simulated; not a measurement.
{"material": "amorphous B₄₆H₂₇N₂₇ at 2.363 g/cm³", "nominal_atomic_percent": {"B": 46.0, "H": 27.0, "N": 27.0}, "how_its_cells_were_made": "Learned potentials (NEPs) cooled 6 melts of about 122 atoms (starting temperature 3800 to 4000 K) at 8.4 to 33 K/ps, at the stated density. Of several coolings of each, the amorphous one of lowest energy was annealed by the learned potential PET-MAD. The amorphous ones were 3 from NEP89. VASP, in r²SCAN+rVV10 without spin, then relaxed each glass's atoms at 0 K. Springs hindered gas molecules from forming while it was hot. The density is an input. So fast a quench leaves far more dangling bonds than a real film has, and the composition may really crystallise or unmix.", "cell": "Number 3 of 3. One cell's values scatter about the glass's.", "atoms_in_the_cell": {"B": 56, "H": 33, "N": 33}, "structure": {"method": "A learned potential's quench, last relaxed in r²SCAN+rVV10 by our DFT code.", "cubic_cell_side_angstrom": 9.18, "positions_angstrom": {"B": [[4.74, 0.78, 2.39], [2.56, 8.42, 7.55], [4.38, 6.35, 5.08], [5.8, 7.02, 0.82], [0.65, 6.44, 6.51], [2.98, 3.65, 0.85], [7.09, 1.3, 7.78], [6.74, 2.48, 2.11], [2.6, 7.42, 4.05], [4.29, 6.03, 2.57], [0.5, 5.08, 1.08], [1.14, 8.4, 0.38], [3.6, 7.91, 0.74], [8.81, 2.43, 6.46], [7.72, 4.0, 5.1], [4.72, 2.57, 5.66], [5.05, 4.98, 9.11], [5.76, 0.66, 4.62], [0.77, 4.12, 2.49], [1.88, 4.73, 0.05], [8.57, 0.9, 0.32], [2.02, 2.11, 1.18], [4.88, 3.53, 1.91], [0.68, 2.42, 2.23], [5.58, 0.17, 0.1], [6.57, 7.87, 3.57], [1.83, 2.48, 7.08], [4.24, 6.85, 7.57], [8.57, 6.2, 1.8], [4.79, 2.33, 8.04], [1.21, 0.69, 4.05], [0.38, 3.89, 8.97], [8.84, 3.51, 1.35], [2.25, 3.23, 2.5], [7.94, 0.77, 3.43], [8.66, 5.38, 6.71], [6.7, 3.66, 7.24], [3.16, 1.98, 8.01], [2.11, 4.85, 1.77], [8.98, 5.6, 3.75], [1.87, 2.97, 8.85], [4.51, 4.66, 6.7], [6.71, 5.78, 5.27], [4.75, 4.36, 4.19], [7.81, 8.17, 8.87], [2.07, 8.22, 2.68], [5.85, 7.79, 6.35], [0.34, 0.5, 7.71], [3.38, 0.6, 5.24], [8.4, 7.89, 1.91], [3.07, 8.26, 5.84], [1.07, 6.03, 4.82], [1.53, 7.56, 5.39], [2.93, 2.61, 3.91], [0.42, 2.23, 0.48], [7.33, 5.11, 1.46]], "H": [[7.34, 1.76, 5.25], [7.65, 7.62, 5.45], [1.9, 5.16, 4.91], [8.94, 4.26, 7.97], [4.57, 8.4, 3.73], [6.93, 5.84, 8.82], [2.36, 5.49, 8.49], [3.37, 4.61, 6.36], [0.7, 3.72, 5.23], [2.97, 1.97, 6.75], [8.16, 7.1, 8.46], [7.43, 1.52, 2.34], [1.87, 3.51, 6.5], [2.44, 1.04, 1.26], [1.37, 6.34, 7.45], [2.98, 0.86, 8.3], [0.38, 4.41, 3.6], [3.65, 0.9, 2.85], [6.71, 3.91, 8.41], [2.59, 5.79, 2.26], [8.91, 7.2, 6.75], [1.28, 9.17, 2.85], [9.13, 2.26, 4.13], [9.01, 8.38, 4.43], [0.25, 0.08, 5.76], [5.94, 8.93, 6.58], [6.31, 6.88, 2.95], [7.03, 4.91, 3.36], [6.27, 7.17, 7.28], [0.05, 6.45, 2.89], [6.77, 3.3, 4.89], [3.79, 0.87, 0.62], [7.53, 1.26, 0.73]], "N": [[0.12, 1.53, 3.38], [8.95, 8.67, 0.84], [4.92, 4.7, 2.8], [7.41, 3.67, 1.71], [7.37, 4.91, 6.45], [3.78, 6.58, 3.85], [5.38, 2.21, 2.3], [7.6, 5.16, 4.16], [3.56, 7.79, 8.39], [4.68, 5.54, 7.87], [2.19, 8.03, 1.3], [8.09, 0.24, 8.01], [4.73, 1.16, 5.44], [0.63, 8.76, 4.96], [6.35, 5.65, 0.47], [8.97, 3.29, 5.33], [4.01, 3.25, 4.61], [5.27, 5.23, 5.27], [7.53, 2.42, 7.06], [0.69, 1.59, 6.88], [7.12, 1.03, 4.6], [5.79, 1.29, 8.4], [4.47, 3.81, 0.55], [5.41, 8.92, 3.5], [4.29, 7.32, 6.14], [2.4, 1.4, 4.52], [6.42, 8.19, 0.28], [5.22, 3.3, 6.87], [7.81, 8.54, 3.02], [6.73, 7.31, 5.15], [1.32, 8.74, 8.2], [4.42, 0.16, 0.99], [4.48, 6.86, 1.38]]}}, "density": {"method": "It's an input.", "g_per_cm3": 2.36}, "pressure": {"method": "The static pressure at that density, in r²SCAN+rVV10 by our DFT code.", "known_error": "It was within 1.5 GPa of VASP's in 19 films. It depends on the quench, and isn't a prediction of a deposited film's stress.", "caution": "Some of these results are doubtful; see the notes after them.", "gpa": 12.2, "notes_on_the_results": {"caution": ["At this density the quenched network is strongly compressed, so the values below aren't those of a film that is free of stress."]}}, "thermal_conductivity": {"method": "Calculated by the harmonic theory of Allen and Feldman, in r²SCAN+rVV10 without spin, by our plane-wave PAW DFT code. That relaxed the cell's atoms again at its volume, to 0.003 eV/Å, and found its force constants by perturbation theory, at 500 eV and the k-point (¼, ¼, ¼). They were interpolated to 4×4×4 wavevectors, with the long-ranged forces of the Born charges. A mode's diffusivity sums its couplings to the others by the heat flux, and we gave that sum's delta function a Gaussian's standard deviation of 2.3 meV, which is four spacings of the lower half of the modes. The modes have Bose–Einstein statistics, and the structure is frozen at every temperature. Anharmonicity, the long free paths of sound waves, any electrons' heat and a film's interfaces are left out.", "known_error": "It failed its check, and can read far too low. For 17 films of silicon nitride, silicon and carbon at room temperature, it gave a median 0.7 of the measured value, and 0.4 to 1.0 for eight in ten. It told them apart no better than one constant does. Hydrogenated silicon came out at a third of the measured value, and a bulk diamond-like carbon at under a tenth. Three carbon films read 0.8 to 1.5 at room temperature, and 0.4 to 0.9 at 100 K.", "cautions": ["Some of these results are doubtful; see the notes after them."], "at_300_k_w_per_m_k": 1.51, "along_x_y_and_z_at_300_k_w_per_m_k": [1.65, 1.56, 1.32], "by_temperature_w_per_m_k": {"100 K": 0.43, "150 K": 0.754, "200 K": 1.05, "250 K": 1.3, "300 K": 1.51, "400 K": 1.82, "500 K": 2.02, "600 K": 2.16}, "notes_on_the_results": {"cautions": ["In this cell, halving or doubling the Gaussian changes the value at 100 K by 21%."]}}, "dielectric_response": {"method": "Perturbation theory in r²SCAN+rVV10 by our DFT code, on a shifted 2×2×2 mesh, with the ions' part from the harmonic modes at Γ. One soft mode can dominate that part in a cell.", "known_error": "These weren't checked against measurements, and defect levels in a quenched cell's gap can inflate them. In 16 cells the electronic constant was a median 7% above that of a method in VASP, and the static one 11%.", "electronic_dielectric_constant": 5.11, "static_dielectric_constant": 8.46, "mean_born_charges_e": {"B": 1.32, "H": -0.08, "N": -2.15}}, "notes_on_the_results": {"remarks": ["3 of the 6 melts ended with crystallites or stacked layers, and are left out."]}, "run_times": ["r²SCAN+rVV10 relaxation, perturbation theory with a field and Allen–Feldman sums in our DFT code (122 atoms): 442 s on 16 vCPUs (AMD EPYC)."]}